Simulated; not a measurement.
{"material": "amorphous Ge₂₈Se₃₉S₃₃", "nominal_atomic_percent": {"Ge": 28.0, "S": 33.0, "Se": 39.0}, "how_its_cells_were_made": "A learned potential (a NEP) cooled 6 melts of about 100 atoms (starting temperature 1200 K) at 0.7 K/ps, under 0.3 GPa, and another, PET-MAD, annealed them. VASP, in r²SCAN+rVV10 without spin, then relaxed each glass's atoms and volume at 0 K. The melts were cooled under a load, which was chosen to bring six trial glasses near their measured densities. So fast a quench leaves more disorder than a real glass has, and the composition may really crystallise or unmix.", "cell": "Number 1 of 6. One cell's values scatter about the glass's.", "atoms_in_the_cell": {"Ge": 28, "S": 33, "Se": 39}, "structure": {"method": "A learned potential's quench, last relaxed in r²SCAN+rVV10 by our DFT code.", "cubic_cell_side_angstrom": 14.401, "positions_angstrom": {"Ge": [[14.4, 5.76, 2.85], [3.28, 4.6, 1.9], [12.89, 0.76, 13.55], [1.39, 8.9, 12.46], [13.07, 6.29, 9.51], [10.77, 1.5, 4.52], [3.68, 6.67, 7.52], [9.63, 5.81, 14.33], [6.09, 4.52, 3.67], [5.17, 13.07, 0.59], [12.06, 13.62, 2.19], [6.8, 12.51, 10.25], [4.83, 0.79, 8.86], [3.41, 9.06, 5.78], [4.53, 11.85, 7.72], [1.49, 13.54, 7.46], [13.75, 14.06, 5.4], [1.57, 2.16, 10.57], [9.71, 10.87, 10.93], [12.34, 7.54, 6.84], [5.34, 1.93, 1.48], [0.48, 8.23, 4.33], [12.39, 3.16, 11.29], [8.61, 3.49, 6.37], [12.38, 10.66, 12.2], [4.12, 4.28, 9.2], [11.13, 6.69, 2.41], [4.26, 9.97, 14.16]], "S": [[4.57, 7.17, 5.55], [9.69, 0.28, 6.09], [4.32, 3.5, 0.25], [2.4, 8.5, 7.69], [12.37, 5.02, 3.28], [1.7, 0.61, 12.15], [10.08, 3.6, 4.73], [11.5, 12.2, 10.82], [3.26, 3.55, 11.14], [4.57, 11.95, 13.17], [5.74, 10.82, 9.26], [12.54, 12.64, 4.2], [7.86, 11.63, 11.99], [12.08, 8.22, 8.95], [1.13, 6.14, 4.73], [10.57, 9.32, 12.27], [8.49, 13.36, 9.01], [11.55, 6.95, 0.23], [2.67, 4.67, 7.55], [6.25, 0.53, 14.4], [2.44, 11.87, 8.54], [13.41, 2.95, 13.26], [9.95, 3.72, 13.59], [3.96, 3.85, 3.91], [14.16, 7.9, 2.22], [9.44, 4.3, 8.28], [2.11, 9.72, 4.13], [3.22, 13.58, 1.51], [13.63, 9.14, 5.91], [5.02, 6.32, 9.29], [13.7, 13.5, 7.62], [7.94, 1.35, 6.32], [8.03, 6.82, 13.1]], "Se": [[5.28, 14.22, 10.95], [9.14, 9.83, 8.88], [5.3, 13.93, 6.94], [11.18, 11.64, 1.15], [11.57, 5.38, 11.08], [5.2, 9.97, 1.96], [5.93, 2.86, 8.64], [10.68, 0.35, 13.32], [13.06, 1.87, 5.09], [10.34, 0.84, 2.29], [13.98, 0.16, 1.23], [6.72, 11.76, 1.79], [2.47, 1.27, 8.4], [7.82, 3.4, 13.05], [13.15, 11.07, 0.0], [4.98, 10.81, 5.67], [7.64, 5.21, 11.61], [3.8, 6.88, 1.91], [13.28, 5.42, 7.31], [10.94, 2.65, 8.48], [14.17, 14.0, 11.85], [7.23, 2.69, 2.67], [10.87, 8.66, 3.71], [1.93, 9.75, 0.2], [14.34, 10.11, 11.02], [0.91, 6.28, 10.33], [6.94, 5.08, 5.83], [8.84, 11.78, 7.54], [10.66, 1.62, 10.72], [3.33, 9.16, 11.11], [4.88, 8.28, 12.62], [6.12, 6.42, 2.19], [0.72, 6.63, 12.63], [1.72, 13.81, 5.15], [9.01, 5.65, 2.2], [13.96, 2.76, 9.49], [1.0, 4.13, 1.51], [10.24, 7.54, 5.65], [3.86, 0.78, 2.93]]}}, "density": {"method": "The volume that VASP's r²SCAN+rVV10 gave after the learned potential's quench.", "known_error": "It was about 4% under the measured density in 32 chalcogenide glasses and films.", "g_per_cm3": 3.43}, "thermal_conductivity": {"method": "Calculated by the harmonic theory of Allen and Feldman, in r²SCAN+rVV10 without spin, by our plane-wave PAW DFT code. That relaxed the cell's atoms again at its volume, to 0.003 eV/Å, and found its force constants by perturbation theory, at 300 eV and Γ. They were interpolated to 4×4×4 wavevectors, with the long-ranged forces of the Born charges. A mode's diffusivity sums its couplings to the others by the heat flux, and we gave that sum's delta function a Gaussian's standard deviation of 0.51 meV, which is four spacings of the lower half of the modes. The modes have Bose–Einstein statistics, and the structure is frozen at every temperature. Anharmonicity, the long free paths of sound waves, any electrons' heat and a film's interfaces are left out.", "known_error": "It usually reads low, and it failed its check on changes. For about 35 chalcogenide glasses and films at room temperature, it gave a median of about 0.75 of the measured value, and 0.6 to 1.15 for eight in ten. Most bulk selenides read about 0.7, as did Ge₂Sb₂Te₅, the best-measured film, while one laboratory's films and two Te-rich glasses mostly read high. It followed the changes among bulk Ge–Ga–Se glasses, but among like tellurides it did worse than assuming none. Other temperatures are unchecked, and many such glasses soften or crystallise below 600 K.", "at_300_k_w_per_m_k": 0.141, "along_x_y_and_z_at_300_k_w_per_m_k": [0.148, 0.134, 0.142], "by_temperature_w_per_m_k": {"100 K": 0.123, "150 K": 0.132, "200 K": 0.137, "250 K": 0.14, "300 K": 0.141, "400 K": 0.143, "500 K": 0.144, "600 K": 0.144}}, "dielectric_response": {"method": "Perturbation theory in r²SCAN+rVV10 by our DFT code, on one shifted k-point, with the ions' part from the harmonic modes at Γ. One soft mode can dominate that part in a cell.", "known_error": "These weren't checked against measurements, and defect levels in a quenched cell's gap can inflate them. In 99 chalcogenide cells the electronic constant was a median 6% above that of a method in VASP, and the static one 9%.", "electronic_dielectric_constant": 5.18, "static_dielectric_constant": 7.21, "mean_born_charges_e": {"Ge": 2.43, "S": -1.21, "Se": -0.71}}, "run_times": ["r²SCAN+rVV10 relaxation, perturbation theory with a field and Allen–Feldman sums in our DFT code (100 atoms): 965 s on 16 vCPUs (AMD EPYC)."]}